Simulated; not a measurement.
{"formula": "Ca3Ga8", "space_group": "Immm", "property": "electric field gradients and quadrupole couplings", "method": {"name": "r²SCAN", "program": "dft", "known_error": "In our tests on 74 crystals, 83 quadrupole couplings of various elements lay typically 10% from the measured ones, and within 25% four times in five, though small ones can be far off."}, "notes": ["The gradients are for atoms at rest. Vzz is the tensor's principal value of largest size. A coupling is the size of eQVzz/h, for the isotope's tabulated quadrupole moment Q (Stone, IAEA, INDC(NDS)-0833, 2021). A site's number counts its element's sites in the structure's order."], "caution": "Some of these results are doubtful; see the notes after them.", "structure": {"cell": {"a": 4.256, "b": 4.312, "c": 25.494}, "sites": [["Ca", "2a", 0, 0, 0], ["Ca", "4j", 0.5, 0, 0.1449], ["Ga", "4i", 0, 0, 0.2498], ["Ga", "4i", 0, 0, 0.4519], ["Ga", "4j", 0.5, 0, 0.309], ["Ga", "4j", 0.5, 0, 0.4054]], "relaxed_in": "r²SCAN", "starting_structure": "a calculated one from the Materials Project"}, "values": {"sites": {"Ca1": {"Vzz_1e21_V_per_m2": 0.38, "asymmetry": 0.77, "isotope": "43Ca", "quadrupole_coupling_size_MHz": 0.377, "highest_NQR_line_MHz": 0.076}, "Ca2": {"Vzz_1e21_V_per_m2": 0.38, "asymmetry": 0.72, "isotope": "43Ca", "quadrupole_coupling_size_MHz": 0.377, "highest_NQR_line_MHz": 0.076}, "Ga1": {"Vzz_1e21_V_per_m2": -5.9, "asymmetry": 0.14, "Vzz_axis": "along c", "isotope": "69Ga", "quadrupole_coupling_size_MHz": 24.4, "highest_NQR_line_MHz": 12.2}, "Ga2": {"Vzz_1e21_V_per_m2": 5.29, "asymmetry": 0.02, "Vzz_axis": "along b", "isotope": "69Ga", "quadrupole_coupling_size_MHz": 21.9, "highest_NQR_line_MHz": 10.9}, "Ga3": {"Vzz_1e21_V_per_m2": -3.5, "asymmetry": 0.24, "Vzz_axis": "along c (towards a neighbouring Ga)", "isotope": "69Ga", "quadrupole_coupling_size_MHz": 14.5, "highest_NQR_line_MHz": 7.3}, "Ga4": {"Vzz_1e21_V_per_m2": 4.59, "asymmetry": 0.54, "Vzz_axis": "along b", "isotope": "69Ga", "quadrupole_coupling_size_MHz": 19.0, "highest_NQR_line_MHz": 9.94}}}, "ground_state": {"method": "r²SCAN", "program": "dft", "energy_above_hull_meV_per_atom": 4, "magnetic_order": "none"}, "notes_on_the_results": {"notes": ["At Ga3, a coarser mesh of k-points changes the gradient by 6%.", "By Löwdin's projections, Ga1's p orbital along the axis of Vzz holds 0.80 electrons, and the two across it 0.62 each on average; Ga2's p orbital along the axis of Vzz holds 0.83 electrons, and the two across it 0.80 each on average; Ga4's p orbital along the axis of Vzz holds 0.85 electrons, and the two across it 0.80 each on average. These counts move charge from anions to cations, so they compare only between sites with like neighbours, and to about 0.03 electron. So small an imbalance says little about the gradient.", "At Ca1 and Ca2, a coarser mesh of k-points may change the gradient by up to a quarter, or by 0.04 × 10²¹ V/m² where it is small."]}, "run_times": {"this_property": ["r²SCAN single point with electric field gradients (11 atoms, 880 k-points): 20 s on 16 vCPUs (Intel Xeon).", "r²SCAN single point with electric field gradients (11 atoms, 400 k-points): 14 s on 4 vCPUs (AMD EPYC).", "r²SCAN single point (11 atoms, 400 k-points): 24 s on 4 vCPUs (AMD EPYC).", "Together these used 7.9 vCPU-minutes."]}}